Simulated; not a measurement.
{"formula": "InGaF4", "space_group": "C2/c", "property": "lattice thermal conductivity", "of": {"temperature_K": 300}, "method": {"name": "the phonons' Boltzmann equation with three-phonon, four-phonon and isotope scattering, and wave-like tunnelling between branches, on forces from r²SCAN", "program": "The DFT code, phono3py 4.13 and FourPhonon 1.3, with our own scripts for the force constants", "known_error": "In our tests near 300 K, some in PBEsol, crystals that were too anharmonic for this method or had imaginary modes came out at 0.3 to 4 times the measured value."}, "notes": ["The crystal is taken as perfectly ordered, and any mixing of its elements on one kind of site, as in a solid solution, would usually lower the conductivity, and greatly if their masses differ widely.", "An element's sites are numbered in the order in which the structure lists them.", "Wavevectors q are in the reciprocal axes of the conventional cell.", "The remaining notes are on the crystal's structure and ground state.", "The gap of a halide in r²SCAN is typically 25 to 35% too narrow, by our tests."], "caution": "Some of these results are doubtful; see the notes after them.", "values": {"conductivity_W_per_m_K": null}, "structure": {"cell": {"a": 13.333, "b": 5.036, "c": 5.349, "beta": 108.03}, "sites": [["In", "4e", 0, 0.2327, 0.25], ["Ga", "4c", 0.25, 0.25, 0], ["F", "8f", 0.1131, 0.3744, 0.9171], ["F", "8f", 0.2107, 0.0458, 0.6795]], "relaxed_in": "r²SCAN", "starting_structure": "a calculated one from the Open Quantum Materials Database"}, "ground_state": {"method": "r²SCAN", "program": "dft", "energy_above_hull_meV_per_atom": 0, "magnetic_order": "none"}, "notes_on_the_results": {"notes": ["The conductivity isn't settled, since at 300 K the calculated widths of its phonons are on average 11.1% of their frequencies, and we trust this perturbation theory only up to 8%. Without four-phonon scattering, whose calculated rates are unsure once they are so high, the mean width would be 6.4%. The fitted force constants give no imaginary phonon.", "The solution itself came to 1.04 W/(m K), as a mean over directions. That and the figures below may be far off, and count as no values. In our tests, crystals that were too anharmonic mostly came out at 0.4 to 0.9 times their measured conductivities, but CuI at 4 times. The force constants were fitted to the forces in 118 randomly displaced supercells, with Born charges found by perturbation theory with r²SCAN.", "By direction, the solution came to 0.65 W/(m K) along a, 1.19 along b and 1.37 along c, and its principal values are 0.57, 1.19 and 1.37. The lowest lies along the normal to b and c.", "The heat capacity is 2.53 MJ/(m³ K). In displacements as large as classical thermal motion's, the cubic forces are 21% of the harmonic ones. The strongest bonds set that figure, which says little of a loosely held atom. Over all the modes, most of which carry little heat, the phonons' widths are on average 11.1% of their frequencies, and would be 6.4% without four-phonon scattering. Four-phonon collisions make 27% of the scattering of those that carry the heat.", "Half of the heat is carried by phonons below 186 cm⁻¹, and nine tenths below 441, in a spectrum that reaches 596. Half is carried by free paths of over 0.84 nm, in modes that hold 12% of the heat capacity. Half is carried by phonons that are faster than 1.8 km/s, and half by those that live longer than 0.51 ps. These medians follow whichever modes still carry the heat, so more scattering can raise them. Those figures are of the mean over directions. In the worst one, half of the heat is carried by modes that hold 1.1% of the heat capacity, and the carriers' velocities have a median component that way of 1.2 km/s, and their lifetimes a median of 0.63 ps. In the best, those are 9.0%, 1.4 km/s and 0.49 ps.", "By frequency, in steps of 50 cm⁻¹ from zero, the shares of the heat are 22, 13, 10, 8, 12, 9, 7, 5, 6 and 5%, with 4% above 500. By branch, counted from the lowest at each wavevector, the first 6 carry 8, 8, 4, 4, 4 and 2%, and the other 30 together 70%.", "These are the 8 modes with the largest shares of the heat on this mesh of 594 wavevectors, each with its number of equivalent wavevectors, its frequency, speed and lifetime, and their joint share: branch 1 at q = (0, 0, 1/9), ×2, 12 cm⁻¹, 2.9 km/s, 11 ps, 2.2%; branch 2 at q = (0, 0, 1/9), ×2, 22 cm⁻¹, 2.7 km/s, 6.0 ps, 1.0%; branch 21 at q = (1/3, 1/11, 0), ×4, 235 cm⁻¹, 7.3 km/s, 0.51 ps, 0.7%; branch 2 at q = (1/3, 1/11, −1/9), ×4, 25 cm⁻¹, 1.8 km/s, 4.8 ps, 0.6%; branch 2 at q = (1/3, 0, −1/9), ×2, 25 cm⁻¹, 2.4 km/s, 3.9 ps, 0.6%; branch 2 at q = (0, 1/11, 0), ×2, 15 cm⁻¹, 2.3 km/s, 6.3 ps, 0.6%; branch 3 at q = (0, 1/11, 0), ×2, 21 cm⁻¹, 3.5 km/s, 2.8 ps, 0.6%; branch 2 at q = (0, 1/11, 1/9), ×4, 19 cm⁻¹, 1.6 km/s, 5.4 ps, 0.6%. The modes nearest Γ also stand for the longer waves that the mesh misses, so their shares, and those of the lowest frequencies, depend on the mesh. The four-phonon rates are sampled at random, so the lifetime and share of a mode that is scattered mostly that way can be far off.", "It would be 35% higher without four-phonon scattering, the same with one isotope of each element, and the same by relaxation times, which treat every collision as resisting the flow. Tunnelling between modes gives 40% of it, or 0.41 W/(m K), which is left out of the shares of the heat above. Our own correction for the longest sound waves, which phono3py's mesh samples poorly, gives 2% of the conductivity. In grains of 100 nm, whose walls scatter every phonon, it is 1.03 W/(m K), or 99% as much. That includes 0.41 W/(m K) of tunnelling, which was calculated again with the walls' scattering added to the modes' widths. Of the heat in those grains, tunnelling aside, half is carried below 191 cm⁻¹ and nine tenths below 443, and the lowest three branches carry 19%. With tunnelling, the conductivity within such a grain is 0.63 W/(m K) along a, 1.18 along b and 1.36 along c. Tunnelling isn't calculated again for the mean values without four-phonon scattering and with one isotope of each element, but is held at 0.41 W/(m K).", "By the fitted force constants, the lowest optical mode at Γ is 8 cm⁻¹, moving the atoms mostly along c, with 56% of its kinetic energy on In, 26% on F (14% on F1 and 12% on F2) and 18% on Ga; and the lowest mode of the waves that double the cell, at q = (1/2, 1/2, 1/2), is 14 cm⁻¹, with 99% of its kinetic energy on In. Under 40 cm⁻¹ the fit can be off by tens of cm⁻¹, and can hide a weak instability. A mode can be low because its atoms are heavy, so these shares needn't show which atom is held most loosely.", "At 300 K its phonons are strongly damped. Heat then also shifts their frequencies, which is left out, and can change the value by a third or more.", "In its harmonic spectrum, by frozen waves, a mode at Γ or on the zone's boundary is too soft, beside the calculation's noise, to be sure of its frequency or that it's real."]}, "run_times": {"this_property": ["Drawing of randomly displaced supercells: 2 s on 4 vCPUs (Intel Xeon).", "r²SCAN single point, 34 runs: from 5 s (60 atoms, 6 k-points) to 16 s (60 atoms, 12 k-points) on 16 vCPUs (AMD EPYC), summing to 5.0 min.", "r²SCAN single point, 88 runs: from 8 s (48 atoms, 4 k-points) to 40 s (48 atoms, 2×2×2 k-mesh) on 4 vCPUs, summing to 29 min.", "r²SCAN DFPT permittivity and Born charges with their ground state (12 atoms, 100 k-points, further k-points of its own for the field's response): 25 s on 16 vCPUs (AMD EPYC).", "phono3py and FourPhonon, phonon Boltzmann transport with three-phonon scattering and randomly sampled four-phonon processes, after a fit of force constants to given forces (12 atoms, 594 three-phonon q-points): 5.2 min on 16 vCPUs (AMD EPYC).", "Together these used 4.8 vCPU-hours."]}}